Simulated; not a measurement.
{"material": "amorphous SiO₂/largely crystalline HfO₂ with an oxide layer of 50% Ca and 50% Pb", "family": "dipole layers between amorphous silica and largely crystalline hafnia", "design": {"dopant": "Ca", "codopant": "Pb", "share": 50}, "added_cations_1e14_per_cm2": {"Ca": 3.63, "Pb": 3.63}, "method": "Learned potentials made this structure. NEP89 quenched the two films, and PET-MAD relaxed them, and then, with every mass set to 25 u, melted the middle of the stack at 5000 K, held it at 3200 K for 4.5 ps, cooled it to 1400 K in 9 ps and then to 100 K, and relaxed it. r²SCAN at 500 eV (PAW, Γ point, dipole correction) then relaxed it for up to 12 steps, towards 0.12 eV/Å. Atoms tagged 0 stayed where the potentials put them, and those tagged 2 moved as one body. The undoped stacks' and crystalline oxides' values were calculated beforehand in the DFT code, with the same PAW files. A threshold shift is the vacuum step of a blank, which is the same stack with a layer of HfO₂, less this stack's.", "check_against_measurements": "This method missed its check: for six elements, differences between mean shifts were 0.32 V off, where 0.25 was allowed and predicting no change gives 0.44. That supports a large change's direction, and not its size. The other quantities are unchecked. No measured shift was compared for Ca. No measured shift was compared for Pb.", "limits": "There is no silicon channel, gate metal or fixed charge, and the layer was put at the interface by hand. The potentials have no explicit long-range electrostatics. PET-MAD's energies favour large dipoles more than r²SCAN's do, so it probably exaggerates differences between layers. The slab's free faces can set its gap. The melt's height is fixed by an assumed volume for each oxide, which the added thickness mostly repeats.", "note": "This is one small glass. Its step scatters from glass to glass by 0.6 to 1.2 V, depending on the layer, so only the mean of many is a prediction. A state's shares are as the DFT code divides it among the atoms, and another division would give other shares.", "zero_of_the_shifts": "The blank only adds HfO₂ to HfO₂, which should shift nothing, yet its vacuum step lies 0.26 ± 0.05 V from that of the stack with no layer, for an unknown cause. So the zero of these shifts is unsure by about that much, and those from the blank were mostly more negative than the measured ones.", "threshold_shift_of_all_cells_V": {"mean": -0.841, "standard_error": 0.073, "cells": 128, "mean_from_the_stack_with_no_layer": -0.576}, "r2SCAN": {"vacuum_step_hafnia_less_silica_eV": -1.032, "slab_gap_eV": 2.668, "highest_filled_state_shares": {"O": 0.9, "Si": 0.01, "Hf": 0.01, "Ca": 0.03, "Pb": 0.06}, "lowest_empty_state_shares": {"O": 0.36, "Si": 0.01, "Hf": 0.03, "Ca": 0.1, "Pb": 0.5}, "threshold_shift_V": -0.513, "largest_force_left_eV_per_angstrom": 0.428, "dopants": {"Ca": {"effective_coordination_number": 4.68, "oxygen_bond_angstrom": 2.341, "share_of_its_oxygens_on_Si": 0.62, "share_of_its_oxygens_on_Hf": 0.44}, "Pb": {"effective_coordination_number": 3.19, "oxygen_bond_angstrom": 2.349, "share_of_its_oxygens_on_Si": 0.6, "share_of_its_oxygens_on_Hf": 0.4}}, "Si_O_Si_bridges": 42, "oxygens_on_one_Si": 12, "O_O_bonds": 0}, "structure_from_the_learned_potentials": {"cell_angstrom": [10.5, 10.5, 29.0], "elements": "O Si Si Si O O O Si O O O O O O O Si O O Si Si O O Si O O Si O O Si O Si O Si O Si O O O Si O O O O O Si Si O O O Si O O O O Si O O Si O O O O O Si O Si O Si Si Si O O O O O Hf O Hf O O Hf Hf Hf Hf Hf O O O Hf O O O O Hf O Hf O O O O O O O O O O O O O Hf O Hf Hf O Hf Hf O O O O Hf Hf O O O Hf O O Hf O Hf Hf Hf O O O Hf O O O O Hf O O O Ca Pb Pb Ca O Pb Ca Pb O Ca O O O O O", "tags": "1110101001101010110001001000111010000111111011110110101010000101001110101111211111112121212222212212122212221221222111112111222111222211221221211111111111111111", "positions_angstrom": [[10.072, 6.777, 10.736], [6.684, 9.424, 10.481], [1.278, 10.134, 10.901], [6.634, 8.382, 7.449], [3.185, 0.402, 17.901], [3.826, 2.789, 8.764], [7.84, 0.038, 10.623], [9.465, 2.589, 8.217], [0.504, 2.255, 7.753], [8.868, 6.695, 12.913], [1.004, 8.862, 9.983], [0.215, 10.23, 7.71], [5.148, 9.915, 10.715], [9.564, 5.928, 6.03], [3.96, 1.769, 11.144], [0.152, 10.073, 6.075], [9.826, 3.89, 11.635], [7.27, 3.484, 11.049], [8.408, 1.641, 5.78], [4.251, 2.934, 7.224], [5.741, 6.997, 7.451], [5.258, 7.003, 16.254], [5.97, 5.375, 7.372], [7.142, 5.053, 6.308], [6.674, 5.928, 11.286], [5.689, 0.572, 6.042], [8.088, 7.968, 6.906], [10.138, 7.206, 8.34], [9.083, 0.956, 11.003], [1.088, 2.835, 13.345], [6.284, 4.607, 10.431], [8.391, 1.663, 7.415], [3.574, 3.106, 10.356], [6.766, 9.087, 8.891], [2.854, 0.858, 6.088], [1.548, 0.157, 5.416], [4.211, 0.313, 5.372], [1.464, 0.908, 9.902], [0.613, 7.312, 9.608], [6.49, 6.764, 13.831], [4.687, 4.285, 10.725], [4.538, 1.85, 16.255], [2.129, 3.688, 10.961], [4.683, 4.481, 6.925], [10.407, 6.734, 12.304], [4.176, 0.276, 11.725], [7.063, 8.354, 11.679], [9.386, 1.967, 9.754], [3.076, 2.492, 6.163], [8.39, 3.372, 12.267], [1.984, 6.5, 9.639], [6.43, 4.784, 8.808], [0.984, 5.439, 12.592], [9.149, 4.119, 7.82], [7.296, 6.911, 12.428], [2.651, 0.53, 7.698], [4.862, 0.326, 13.148], [9.586, 7.378, 6.806], [9.504, 0.503, 5.382], [8.792, 3.213, 5.381], [6.974, 1.133, 5.191], [4.029, 7.411, 14.039], [6.045, 9.573, 6.536], [5.12, 6.413, 14.748], [5.433, 1.809, 7.079], [8.686, 4.574, 6.326], [10.378, 0.114, 11.637], [3.187, 0.882, 16.285], [0.9, 3.836, 12.13], [1.196, 0.878, 8.332], [8.687, 1.741, 12.381], [10.424, 8.464, 5.909], [3.171, 5.572, 17.889], [3.292, 10.108, 15.348], [1.368, 2.867, 20.147], [8.372, 6.845, 18.654], [10.171, 1.456, 21.993], [3.154, 4.348, 19.686], [6.782, 5.662, 18.131], [4.9, 5.406, 19.786], [4.987, 1.677, 18.466], [10.162, 4.3, 19.686], [10.177, 9.567, 19.673], [6.666, 9.558, 19.667], [6.671, 5.235, 23.382], [8.419, 5.406, 20.082], [4.923, 9.187, 23.746], [4.908, 8.105, 20.082], [4.923, 7.819, 22.276], [1.107, 6.978, 16.228], [3.167, 3.984, 21.796], [6.671, 6.702, 21.987], [10.175, 3.984, 21.799], [10.171, 5.233, 23.385], [3.169, 1.455, 21.991], [8.394, 1.627, 18.272], [4.918, 3.937, 23.747], [1.424, 9.183, 23.748], [10.379, 3.055, 18.075], [10.17, 6.703, 21.992], [4.87, 0.145, 19.832], [1.423, 3.936, 23.759], [1.42, 1.126, 23.808], [8.421, 1.13, 23.807], [4.97, 2.87, 20.148], [8.418, 6.381, 23.806], [6.678, 3.982, 21.799], [4.922, 1.128, 23.8], [9.919, 5.607, 18.005], [4.922, 2.568, 22.275], [6.679, 9.232, 21.793], [1.379, 1.65, 18.456], [1.42, 7.818, 22.273], [1.42, 6.38, 23.806], [8.422, 7.82, 22.274], [1.463, 6.897, 18.2], [6.521, 3.01, 18.063], [10.082, 8.18, 18.193], [8.501, 2.326, 16.288], [3.18, 8.11, 18.124], [10.171, 10.48, 23.379], [3.175, 9.414, 19.662], [1.427, 8.113, 20.066], [10.166, 0.525, 18.124], [3.173, 6.704, 21.991], [6.674, 10.483, 23.378], [10.173, 9.232, 21.792], [6.67, 0.49, 18.066], [6.656, 4.277, 19.659], [8.439, 8.132, 20.201], [1.42, 2.571, 22.282], [8.423, 2.572, 22.28], [3.17, 10.48, 23.378], [8.426, 3.938, 23.757], [0.146, 9.652, 15.088], [8.434, 2.861, 19.958], [3.17, 5.232, 23.383], [6.675, 1.454, 21.988], [6.748, 8.174, 18.23], [4.923, 6.38, 23.809], [8.425, 9.186, 23.749], [4.992, 6.882, 18.264], [3.17, 9.232, 21.791], [1.492, 0.144, 19.837], [7.925, 3.849, 13.705], [3.194, 3.982, 16.188], [3.026, 6.505, 11.567], [9.585, 8.049, 15.828], [2.026, 8.364, 14.67], [0.891, 7.894, 12.772], [5.365, 9.451, 14.753], [6.508, 3.152, 15.366], [9.89, 4.028, 16.06], [4.862, 4.811, 14.878], [10.447, 1.073, 14.144], [1.835, 1.807, 16.241], [1.391, 5.417, 19.722], [8.412, 0.127, 19.847], [3.176, 2.935, 18.275], [2.65, 10.061, 11.781]]}, "structure_after_r2SCAN": {"cell_angstrom": [10.5, 10.5, 29.0], "elements": "O Si Si Si O O O Si O O O O O O O Si O O Si Si O O Si O O Si O O Si O Si O Si O Si O O O Si O O O O O Si Si O O O Si O O O O Si O O Si O O O O O Si O Si O Si Si Si O O O O O Hf O Hf O O Hf Hf Hf Hf Hf O O O Hf O O O O Hf O Hf O O O O O O O O O O O O O Hf O Hf Hf O Hf Hf O O O O Hf Hf O O O Hf O O Hf O Hf Hf Hf O O O Hf O O O O Hf O O O Ca Pb Pb Ca O Pb Ca Pb O Ca O O O O O", "tags": "1110101001101010110001001000111010000111111011110110101010000101001110101111211111112121212222212212122212221221222111112111222111222211221221211111111111111111", "positions_angstrom": [[10.151, 6.863, 10.679], [6.619, 9.528, 10.43], [1.218, 10.093, 10.89], [6.634, 8.382, 7.449], [3.232, 1.047, 17.561], [3.826, 2.789, 8.764], [7.597, 0.299, 10.634], [9.465, 2.589, 8.217], [0.504, 2.255, 7.753], [8.83, 6.667, 12.76], [1.235, 8.778, 9.98], [0.215, 10.23, 7.71], [5.019, 9.825, 10.604], [9.564, 5.928, 6.03], [3.949, 1.722, 11.144], [0.152, 10.073, 6.075], [9.994, 4.009, 11.544], [7.424, 3.573, 10.936], [8.408, 1.641, 5.78], [4.251, 2.934, 7.224], [5.741, 6.997, 7.451], [4.998, 7.787, 15.676], [5.97, 5.375, 7.372], [7.142, 5.053, 6.308], [6.591, 6.004, 11.214], [5.689, 0.572, 6.042], [8.088, 7.968, 6.906], [10.138, 7.206, 8.34], [9.009, 0.99, 10.961], [1.153, 3.341, 13.518], [6.338, 4.625, 10.411], [8.391, 1.663, 7.415], [3.619, 3.074, 10.366], [6.766, 9.087, 8.891], [2.854, 0.858, 6.088], [1.548, 0.157, 5.416], [4.211, 0.313, 5.372], [1.46, 0.88, 9.905], [0.7, 7.281, 9.524], [6.456, 7.082, 13.649], [4.781, 4.199, 10.756], [4.552, 2.37, 15.825], [2.243, 3.76, 11.007], [4.683, 4.481, 6.925], [10.396, 6.896, 12.243], [4.151, 0.209, 11.69], [7.178, 8.446, 11.508], [9.371, 2.009, 9.741], [3.076, 2.492, 6.163], [8.55, 3.498, 12.132], [1.99, 6.371, 9.405], [6.43, 4.784, 8.808], [1.11, 5.731, 12.459], [9.149, 4.119, 7.82], [7.306, 7.024, 12.277], [2.651, 0.53, 7.698], [5.004, 0.194, 13.015], [9.586, 7.378, 6.806], [9.504, 0.503, 5.382], [8.792, 3.213, 5.381], [6.974, 1.133, 5.191], [3.792, 7.318, 13.39], [6.045, 9.573, 6.536], [4.984, 6.802, 14.353], [5.433, 1.809, 7.079], [8.686, 4.574, 6.326], [10.201, -0.036, 11.391], [3.249, 1.36, 15.92], [1.022, 4.11, 12.126], [1.196, 0.878, 8.332], [8.816, 1.873, 12.332], [10.424, 8.464, 5.909], [3.183, 6.237, 17.395], [3.526, 10.484, 15.193], [1.365, 3.597, 19.631], [8.335, 7.544, 18.079], [10.15, 2.199, 21.464], [3.126, 5.032, 19.15], [6.713, 6.361, 17.564], [4.881, 6.117, 19.297], [4.982, 2.347, 18.025], [10.12, 4.998, 19.135], [10.171, 10.218, 19.124], [6.658, 10.237, 19.137], [6.65, 5.978, 22.853], [8.367, 6.136, 19.533], [4.901, 9.93, 23.217], [4.902, 8.804, 19.547], [4.901, 8.562, 21.747], [1.204, 7.456, 15.728], [3.146, 4.728, 21.267], [6.65, 7.446, 21.458], [10.153, 4.727, 21.27], [10.149, 5.976, 22.856], [3.148, 2.198, 21.462], [8.401, 2.292, 17.81], [4.897, 4.681, 23.217], [1.402, 9.927, 23.219], [10.375, 3.713, 17.554], [10.149, 7.446, 21.462], [4.899, 0.849, 19.402], [1.402, 4.68, 23.229], [1.399, 1.869, 23.279], [8.4, 1.873, 23.278], [4.946, 3.608, 19.624], [8.396, 7.125, 23.276], [6.657, 4.725, 21.27], [4.901, 1.871, 23.271], [9.821, 6.252, 17.458], [4.9, 3.312, 21.746], [6.657, 9.975, 21.264], [1.367, 2.32, 17.995], [1.399, 8.561, 21.744], [1.399, 7.123, 23.276], [8.4, 8.564, 21.745], [1.458, 7.573, 17.689], [6.554, 3.669, 17.563], [10.084, 8.81, 17.641], [8.576, 2.788, 15.808], [3.146, 8.787, 17.649], [10.15, 11.224, 22.85], [3.16, 10.113, 19.173], [1.399, 8.83, 19.557], [10.17, 1.172, 17.592], [3.152, 7.447, 21.462], [6.652, 11.227, 22.849], [10.152, 9.976, 21.263], [6.646, 1.152, 17.552], [6.635, 4.998, 19.13], [8.398, 8.835, 19.634], [1.399, 3.314, 21.753], [8.402, 3.316, 21.751], [3.149, 11.223, 22.848], [8.405, 4.681, 23.228], [0.493, 10.214, 14.83], [8.428, 3.583, 19.456], [3.149, 5.976, 22.854], [6.654, 2.198, 21.459], [6.685, 8.875, 17.64], [4.902, 7.124, 23.279], [8.403, 9.93, 23.22], [4.919, 7.546, 17.788], [3.149, 9.975, 21.262], [1.452, 0.839, 19.367], [8.012, 4.109, 13.489], [2.96, 4.521, 15.628], [3.425, 6.522, 11.122], [9.808, 8.542, 15.118], [2.279, 8.88, 14.188], [0.492, 8.209, 12.903], [5.745, 10.004, 14.981], [6.462, 3.619, 15.126], [9.704, 4.776, 15.452], [4.872, 5.23, 14.745], [10.363, 1.699, 14.568], [1.875, 2.23, 15.849], [1.35, 6.115, 19.171], [8.409, 0.817, 19.321], [3.151, 3.598, 17.751], [2.578, 10.089, 11.85]]}, "run_times": ["melt and quench of 2 cells with the learned potential PET-MAD, 64 runs (160 atoms): 2,418 to 5,605 s each on 4 vCPUs (AMD EPYC, Intel Xeon).", "r²SCAN relaxation, 128 runs (160 atoms): 101 to 1,026 s each on 16 vCPUs (AMD EPYC, Intel Xeon).", "HSE06 single point, 4 runs (160 atoms): 413 to 654 s each on 16 vCPUs (AMD EPYC)."]}